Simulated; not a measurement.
{"formula": "Sr2Au2BiSb", "space_group": "P-6m2", "property": "relaxed structure and formation energy", "method": {"name": "r²SCAN+rVV10", "program": "our DFT code", "known_error": "On compounds with a large volume per atom in our tests, it missed measured formation enthalpies by 0.06 eV per atom and volumes by 1.7% on average. Its competing phases and elements may have used one too. Put on one zero, their energies agreed within 0.13 meV per atom in nine of ten, but about one magnetic run in fifty ended in another state."}, "notes": ["A learned potential took the relaxation's first steps, and DFT finished it. No distortion of lower symmetry was looked for, except any that an order of spins or orbitals brings, so the crystal may be unstable against one.", "The values with spin–orbit coupling rest on a further run, with no atom moved. All the others leave it out. In our tests on six compounds, our DFT code and VASP differed by 0.01 eV per atom on average in the coupling's effect on the formation energy.", "The hull is built from a list of measured and predicted phases of these elements, in the same method. Most of those were relaxed by a learned potential and then loosely by DFT, which in a few left the potential's cell as it was.", "In our tests the cohesive energies of 22 transition metals missed by 0.4 eV per atom on average, and a compound carries its elements' errors in proportion.", "Without spin–orbit coupling, which lowers free atoms of Tl, Pb, Bi and Po, the cohesive energy is too high.", "A label such as Au1 counts that element's sites, in the structure's order.", "Our list of phases has no other structure of this formula, so none was compared."], "caution": "Some of these results are doubtful; see the notes after them.", "values": {"formation_energy_eV_per_atom": -0.91, "energy_above_hull_meV_per_atom": 6, "cohesive_energy_eV_per_atom": 3.72, "band_gap_eV": 0.0, "states_at_fermi_level_per_eV_per_atom": 0.03, "unenhanced_sommerfeld_coefficient_mJ_per_K2_per_mol_of_atoms": 0.08, "density_g_per_cm3": 8.73, "volume_Å3_per_atom": 28.52, "magnetic_order": "none", "formation_energy_with_spin_orbit_eV_per_atom": -0.9, "band_gap_with_spin_orbit_eV": 0.0, "states_at_fermi_level_with_spin_orbit_per_eV_per_atom": 0.04, "dimensions_of_bonding": 3, "is_polar": false, "nearest_neighbours_Å": {"Au–Bi": 2.75, "Au–Sb": 2.75, "Sr–Sb": 3.48}, "neighbours": {"Sr": "3 Sb at 3.48 Å, 6 Au (3 at 3.48 and 3 at 3.53 Å) and 3 Bi at 3.53 Å", "Au1": "3 Sb at 2.75 Å and 6 Sr at 3.48 Å", "Au2": "3 Bi at 2.75 Å and 6 Sr at 3.53 Å", "Bi": "3 Au at 2.75 Å and 6 Sr at 3.53 Å", "Sb": "3 Au at 2.75 Å and 6 Sr at 3.48 Å"}, "lowest_mixture_of_other_formulas": [{"formula": "SrAuBi", "space_group": "P6_3/mmc", "share_of_atoms": 0.5, "formation_energy_eV_per_atom": -0.83}, {"formula": "SrAuSb", "space_group": "P6_3/mmc", "share_of_atoms": 0.5, "formation_energy_eV_per_atom": -1.002}], "energy_above_that_mixture_meV_per_atom": 6}, "structure": {"cell": {"a": 4.769, "c": 8.685}, "sites": [["Sr", "2g", 0, 0, 0.2457], ["Au", "1c", "1/3", "2/3", 0], ["Au", "1f", "2/3", "1/3", 0.5], ["Bi", "1d", "1/3", "2/3", 0.5], ["Sb", "1e", "2/3", "1/3", 0]], "relaxed_in": "r²SCAN+rVV10", "before_relaxation": {"source": "a calculated one from the Open Quantum Materials Database", "space_group": "P-6m2", "cell": {"a": 4.829, "c": 8.695}, "sites": [["Sr", "2g", 0, 0, 0.2463], ["Au", "1c", "1/3", "2/3", 0], ["Au", "1f", "2/3", "1/3", 0.5], ["Bi", "1d", "1/3", "2/3", 0.5], ["Sb", "1e", "2/3", "1/3", 0]]}}, "notes_on_the_results": {"notes": ["The states at the Fermi level are averaged over about 0.1 eV. Its bands overlap so little that this average may be what gives it most of them, so they and the Sommerfeld coefficient are only rough.", "The formation energy is relative to fcc Sr (ferromagnetic in r²SCAN+rVV10, unlike the real metal; the moments lower that metal by about 8 meV per Sr atom), fcc Au, rhombohedral Bi and rhombohedral Sb.", "No moments survive from a start with parallel spins.", "It has no gap, as the valence and conduction bands overlap, by at least 0.19 eV.", "With spin–orbit coupling it has no gap, as the valence and conduction bands overlap by at least 0.29 eV. Without it there is none, as they overlap by at least 0.19 eV. The two overlaps come from different k-points, so a change in them needn't all be the coupling's.", "Its bands, in r²SCAN+rVV10, touch or overlap only slightly, and that functional can close a real gap."]}, "run_times": {"relaxation_and_ground_state": ["The learned potential PET-MAD, first guess at the structure, which DFT may not use (6 atoms): 9 s on 4 vCPUs (Intel Xeon).", "Our DFT code, r²SCAN+rVV10 single point, 5 runs (6 atoms): from 8 s (81 k-points, light settings) to 15 s (384 k-points) on 4 vCPUs (AMD EPYC), summing to 53 s.", "Our DFT code, r²SCAN+rVV10 relaxation (6 atoms, 144 k-points, 5 steps): 21 s on 4 vCPUs (AMD EPYC).", "Our DFT code, r²SCAN+rVV10 single point with band energies, 3 runs (6 atoms, 196 k-points): from 12 s (bands at 27 k-points) to 22 s (bands at 86 k-points) on 4 vCPUs (AMD EPYC), summing to 49 s.", "Our DFT code, r²SCAN+rVV10 single point with band energies (6 atoms, 196 k-points, bands at 351 k-points): 12 s on 16 vCPUs (AMD EPYC).", "Our DFT code, r²SCAN+rVV10 single point with density of states (6 atoms, 144 k-points, 1,152-point k-mesh for the density of states): 26 s on 4 vCPUs (AMD EPYC).", "Our DFT code, r²SCAN+rVV10+SOC single point with density of states (6 atoms, 144 k-points, 1,152-point k-mesh for the density of states): 44 s on 16 vCPUs (AMD EPYC).", "Our DFT code, r²SCAN+rVV10+SOC single point with band energies (6 atoms, 144 k-points, bands at 11 k-points): 13 s on 16 vCPUs (AMD EPYC).", "Together these used 29 vCPU-minutes."]}}